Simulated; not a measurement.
{"formula": "La2IrCu", "space_group": "P4/mmm", "property": "optical response and colour of a metal", "method": {"name": "r²SCAN", "program": "dft", "known_error": "In our tests on 21 metals, its reflectance near 633 nm missed the measured one by 4 percentage points in the median, but by 19 to 28 in copper, TiN and AuAl₂, and in an earlier test by 38 in VN."}, "notes": ["The spectrum is that of independent particles, without local fields or spin–orbit coupling. The free electrons' damping isn't calculated, but taken as 0.1 eV. The transitions between bands are smeared by 0.1 eV, and their lifetimes, which would smooth peaks and dips, are left out.", "A reflectance is a flat surface's at normal incidence, and the colour is that of its mirror reflection in daylight. They and ε are means over polarisations. The film is free-standing and has that mean ε, and the sunlight is AM1.5G. The sphere is far smaller than the wavelength, and a value for a range is a mean over photon energy. The dip is the lowest clear local minimum from 390 to 750 nm, and its place is only rough.", "r²SCAN puts the filled d bands of Cu too high, so any transitions from them begin too low, in a true metal by some tenths of an eV. r²SCAN misplaces the f levels of La, so the transitions from or to them are unreliable.", "The lowest plasmon is taken as the first energy at which ε₁ rises through zero with an ε₂ under 2, or under 5 if that zero is sharp. The strongest peak of energy loss can lie far higher. Over 8 eV ε₁ often grazes zero, so the plasmon can be many eV wide, and another zero could have counted. Its energy hasn't been tested against measurement."], "caution": "The crystal's structure or ground state is in some doubt; see the notes after the results.", "structure": {"cell": {"a": 3.622, "c": 7.259}, "sites": [["La", "2g", 0, 0, 0.2371], ["Ir", "1c", 0.5, 0.5, 0], ["Cu", "1d", 0.5, 0.5, 0.5]], "relaxed_in": "r²SCAN", "starting_structure": "a guess, made by putting other elements into a known structure and scaling its cell"}, "values": {"unscreened_plasma_energy_of_free_electrons_eV": 4.8, "least_unscreened_plasma_energy_over_polarisations_eV": 4.14, "polarisation_of_plasmon_and_onset": "across c", "lowest_plasmon_eV": 10.89, "interband_onset_eV": null, "reflectance_percent": {"450 nm": 52, "550 nm": 56, "633 nm": 49, "650 nm": 47}, "permittivity_at_633_nm": {"ε1": 7.7, "ε2": 20}, "dip_in_reflectance": {"wavelength_nm": 700, "reflectance_percent": 45}, "interband_ε2": {"0.5 eV": 48, "0.75 eV": 44, "1 eV": 22, "1.25 eV": 16, "1.5 eV": 12, "2 eV": 20, "3 eV": 12, "5 eV": 10}, "colour_CIELAB": {"L*": 79, "a*": -5, "b*": 2, "C*": 6}, "sunlight_absorbed_by_an_opaque_piece_percent": 43, "daylight_through_a_10_nm_film_percent": 21, "width_of_hyperbolic_range_eV": 0.0, "absorption_of_a_small_sphere_in_water_um2_per_um3": {"400 to 700 nm": 16, "700 to 1350 nm": 7.4}, "mean_interband_ε2_from_800_to_2500_nm": 28}, "ground_state": {"method": "r²SCAN", "program": "dft", "energy_above_hull_meV_per_atom": 133, "magnetic_order": "none"}, "notes_on_the_results": {"notes": ["The free electrons' plasma energy is 4.80 eV (5.1 across c and 4.1 along c). The plasmon is given for light polarised across c, where the crystal conducts best. That polarisation's ε₁ first rises through zero at 1.66 eV, but with an ε₂ of 13 that is too damped to count as a plasmon. The lowest zero that is sharp, or has little loss, is the plasmon at 10.89 eV.", "Up to 8 eV, the mean ε₂ of the transitions between bands has local peaks of 23 at 2.2 eV and 12 at 4.1 eV. For light polarised across c, the ε₂ of the transitions between bands is already over 1 at 0.3 eV, the lowest energy that is looked at, so no onset is given. A clear window, in which it stays under 1 just above the plasmon, is looked for only where the plasmon lies under 5 eV.", "At 633 nm, depending on the polarisation, it reflects 47% across c and 52% along c, a contrast of 4 points by the unrounded values.", "Between 0.5 and 5 eV, a small sphere of it in water absorbs with its most prominent peak at 1.52 eV, where its cross-section for each volume is 11 μm² per μm³ and ε is −3.4 + 12i for the polarisation that absorbs most. By 5 eV that cross-section has risen further, to 53. The sphere's plasmon needs ε₁ near −3.5 and a small ε₂.", "From 1.03 eV to 1.66 eV, ε₁ is negative for one polarisation and positive for another, and that is the widest of several such stretches. But to count as hyperbolic it has to be larger in size than ε₂ in both, and no such range is 0.05 eV wide. Within that stretch it comes nearest at 1.49 eV, where ε is −4.5 + 12i across c and 5.2 + 14i along c.", "The remaining notes are on the crystal's structure and ground state.", "Another structure of this formula, one from OQMD in space group P2_1/m, lies 132 meV per atom below the crystal."]}, "run_times": {"this_property": ["r²SCAN single point with independent-particle optics (4 atoms, 576 k-points, 89 bands, k·p interpolation between the k-points): 60 s on 4 vCPUs (Intel Xeon)."]}}